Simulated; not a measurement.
{"formula": "Y2Cu2O5", "space_group": "Pna2_1", "property": "electronic permittivity and Born charges", "method": {"name": "HSE06 perturbation theory, with the ions held, on the structure from r²SCAN, in its magnetic order", "program": "dft", "known_error": "In our tests of HSE06 on 15 magnetic insulators, beside four in which it gave no value or didn't finish, the electronic permittivity was typically 6% from the measured one, and no crystal's mean error was much over 10%, except in two compounds of Eu, whose values were 20 and 51% too high."}, "notes": ["The indices and the reflectance, at normal incidence, hold well below the gap and above the vibrations, and the polarisability is by Clausius and Mossotti's relation. A single permittivity is a mean over directions, and the single index and the reflectance follow from the mean electronic permittivity. The principal indices are listed lowest first, and the birefringence is their spread.", "Tensors have x along a and y in the plane of a and b, and a Born tensor is that of the atom at its site's listed position, with a row for each direction of the field. An element's sites are numbered in the structure's order.", "The structure's stability wasn't tested in HSE06.", "The remaining notes are on the crystal's structure and ground state.", "r²SCAN can choose the wrong magnetic order, or give one to a crystal that really has none."], "caution": "Some of these results are doubtful; see the notes after them.", "values": {"electronic_permittivity": 3.97, "refractive_index": 1.99, "principal_refractive_indices": [1.924, 2.017, 2.035], "birefringence": 0.111, "reflectance_below_the_gap": 0.11, "electronic_polarisability_Å3_per_formula_unit": 14.0, "electronic_permittivity_tensor": [[4.14, 0, 0], [0, 3.7, 0], [0, 0, 4.07]], "born_charges_e": [{"site": "Y1", "mean": 3.84, "tensor": [[3.56, 0.01, 0.2], [0.16, 4.06, 0.26], [0.23, 0.01, 3.92]]}, {"site": "Y2", "mean": 3.85, "tensor": [[3.56, -0.02, 0.21], [-0.13, 4.07, -0.27], [0.24, -0.1, 3.92]]}, {"site": "Cu1", "mean": 1.77, "tensor": [[2.28, -0.43, -0.12], [-0.33, 1.05, -0.13], [-0.18, -0.16, 1.97]]}, {"site": "Cu2", "mean": 1.76, "tensor": [[2.28, -0.43, -0.13], [-0.32, 1.03, -0.13], [-0.18, -0.16, 1.96]]}, {"site": "O1", "mean": -2.38, "tensor": [[-2.3, -0.08, 0.27], [-0.12, -2.15, -0.01], [0.35, -0.18, -2.69]]}, {"site": "O2", "mean": -2.14, "tensor": [[-2.38, 0.2, -0.26], [0.06, -1.99, -0.03], [-0.26, -0.09, -2.05]]}, {"site": "O3", "mean": -2.17, "tensor": [[-2.32, 0, -0.17], [0, -1.93, 0.01], [-0.14, 0, -2.26]]}, {"site": "O4", "mean": -2.38, "tensor": [[-2.3, 0.09, 0.27], [0.04, -2.15, 0.04], [0.36, 0.1, -2.7]]}, {"site": "O5", "mean": -2.14, "tensor": [[-2.38, 0.21, -0.26], [0.08, -1.99, -0.02], [-0.25, -0.05, -2.06]]}]}, "structure": {"cell": {"a": 10.804, "b": 3.506, "c": 12.451}, "sites": [["Y", "4a", 0.0429, 0.2203, 0], ["Y", "4a", 0.2074, 0.2194, 0.3281], ["Cu", "4a", 0.0116, 0.34, 0.7161], ["Cu", "4a", 0.2378, 0.1556, 0.6125], ["O", "4a", 0.075, 0.7264, 0.3545], ["O", "4a", 0.0725, 0.2775, 0.5666], ["O", "4a", 0.1248, 0.3467, 0.1641], ["O", "4a", 0.1754, 0.7234, 0.9743], ["O", "4a", 0.1768, 0.2164, 0.7625]], "relaxed_in": "r²SCAN", "starting_structure": "a measured one from the Crystallography Open Database"}, "ground_state": {"method": "r²SCAN", "program": "dft", "energy_above_hull_meV_per_atom": 31, "magnetic_order": "antiferromagnetic"}, "notes_on_the_results": {"notes": ["Where the gap without exact exchange is narrow or closed, as it is here, HSE06's electronic permittivity can be far off.", "The remaining notes are on the crystal's structure and ground state.", "Without a U, the gap in r²SCAN of a compound with moments on an open d shell can be several times too narrow."]}, "run_times": {"this_property": ["HSE06 single point (36 atoms, 20 k-points, spin-polarised): 3.4 min on 16 vCPUs (AMD EPYC).", "HSE06 DFPT permittivity and Born charges with their ground state (36 atoms, 20 k-points, spin-polarised): 71 min on 32 vCPUs (AMD EPYC).", "Together these used 39 vCPU-hours."]}}